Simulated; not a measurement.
{"formula": "RbAg2(CO3)2", "space_group": "P-1", "property": "orbital make-up of the electronic states", "method": {"name": "r²SCAN, with Löwdin's projections of the states", "program": "our DFT code", "known_error": "In our tests on 61 crystals, our DFT code and VASP agreed within 0.05 eV on a centre and 1 point on a share nine times in ten, but another choice of orbitals often changes a share by 10 to 60% of itself, and typically moves a centre by 0.1 eV, or by 0.3 for an early metal's d and 0.7 for a metal's p."}, "notes": ["Our DFT code projects the states on free atoms' orbitals, made orthogonal by Löwdin's method, and our own script averages over energy, so counts and shares are approximate.", "A shell's centre is the mean energy of the middle 80% of its filled states, over all its element's atoms, and its marks are the means around their 10% and 90% points. Its count includes its share of the bonds, so a formally empty shell has one too.", "What a shell has below the lowest energy that is counted, as in the 2s bands of N, O and F, is left out, so its count can be short.", "Energies are from the Fermi level, and states are counted down to −12 eV, or −17 for Rb 4p. A shell may have gaps between its marks, so its centre is a mean and needn't be a level. Weight in a distant band can pull a mark far out, and the centre too.", "Densities of states are of both spins, and are converged to about 5%, except beside narrow peaks and in dips. Those at the Fermi level are averaged over about 0.1 eV, so beside a steep edge they take in its tail.", "The empty d shell of Rb isn't projected on, though those of Ca, Sr and Ba are. So the other atoms' figures take in part of that weight, and can read up to about a fifth higher than they would beside one of those three.", "The rest of the states lies in shells that aren't named, such as most elements' outer s, or in no orbital, as between the atoms. Most metals' empty p shells aren't projected on, so their neighbours' counts and shares take in part of that weight.", "These states are calculated without spin–orbit coupling, which would split Rb 4p."], "caution": "The crystal's structure or ground state is in some doubt; see the notes after the results.", "values": {"filled_shells": {"Rb 4p": {"electrons_per_atom": 6.0, "centre_eV": -10.02, "lower_mark_eV": -10.2, "upper_mark_eV": -9.5}, "Ag 4d": {"electrons_per_atom": 9.7, "centre_eV": -2.52, "lower_mark_eV": -4.2, "upper_mark_eV": -1.3}, "C 2p": {"electrons_per_atom": 1.4, "centre_eV": -6.88, "lower_mark_eV": -7.7, "upper_mark_eV": -5.4}, "O 2p": {"electrons_per_atom": 4.8, "centre_eV": -4.18, "lower_mark_eV": -8.2, "upper_mark_eV": -1.3}}, "states_at_the_fermi_level_per_eV_per_atom": 0.21, "mean_states_per_eV_per_atom_in_ranges_from_the_fermi_level": {"−1.5 to 0 eV": 0.4, "−0.3 to 0 eV": 0.23, "0 to 0.3 eV": 0.3, "0 to 1.5 eV": 0.061}, "shares_at_the_fermi_level_percent": {"O 2p": 61, "Ag 4d": 36, "the rest": 3}, "states_at_the_fermi_level_per_eV_per_atom_of_its_element": {"Ag 4d": 0.42, "C 2p": 0.003, "O 2p": 0.24}}, "structure": {"cell": {"a": 5.626, "b": 5.856, "c": 6.209, "alpha": 115.72, "beta": 103.32, "gamma": 98.47}, "sites": [["Rb", "1a", 0, 0, 0], ["Ag", "2i", 0.2964, 0.6882, 0.434], ["C", "2i", 0.2621, 0.2721, 0.6881], ["O", "2i", 0.0658, 0.2986, 0.7547], ["O", "2i", 0.3091, 0.3467, 0.5287], ["O", "2i", 0.4175, 0.1699, 0.7738]], "relaxed_in": "r²SCAN", "starting_structure": "a calculated one from the Alexandria database"}, "ground_state": {"method": "r²SCAN", "program": "our DFT code", "energy_above_hull_meV_per_atom": 50, "magnetic_order": "none"}, "notes_on_the_results": {"notes": ["Within 1.5 eV of the Fermi level the density of states, per eV and atom and averaged over about 0.1 eV, is highest (1.08) at −1.40 eV. Within 1.5 eV of the Fermi level it is lowest (0.000) at the upper end of that range.", "The remaining notes are on the crystal's structure and ground state.", "Started from a learned potential's guess instead, DFT relaxes the crystal into another form, with space group P-1 and 15.00 Å³ per atom, which is 50 meV per atom lower, and which the energy above the hull doesn't count.", "The ground state's Fermi level lies about 0.3 eV below a gap of about 2.5 eV, with 1 hole between them for every 11 atoms.", "By the formula's charges, there are holes on its Ag or its anions, which r²SCAN may spread too far. So the real crystal may have moments or a gap, as most other salts with such holes do in our calculations."]}, "run_times": {"this_property": ["Our DFT code, r²SCAN single point with density of states (11 atoms, 7×7×7 k-mesh, 13×13×13 k-mesh for the density of states): 85 s on 16 vCPUs (Intel Xeon)."]}}